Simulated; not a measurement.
{"formula": "MnSiTe3", "space_group": "R-3", "property": "magnetic moments under pressure", "method": {"name": "r²SCAN+rVV10, from cells of slightly less and more volume with the shape and atoms relaxed, at 0 K", "program": "dft", "known_error": "In our tests of r²SCAN on three strongly magnetic metals, the net moment's fall with pressure was within 12% of the measured one in two of them, but three times too small in YFe₂, and in 29 crystals whose d ln m/d ln V was 1 or more, another meta-GGA found no magnetic order in half, and typically differed by a factor of two in the rest."}, "notes": ["Its molecules, chains or layers are only weakly bound to one another, so the modulus, and any slope per GPa, is rough.", "The values leave out spin–orbit coupling.", "The remaining notes are on the crystal's structure and ground state.", "r²SCAN+rVV10 can give a metal moments that are too large, or that the real one lacks, and can choose the wrong order."], "caution": "The crystal's structure or ground state is in some doubt; see the notes after the results.", "values": {"log_moment_slope_with_log_volume": 0.19, "hydrostatic_bulk_modulus_GPa": 24.5}, "structure": {"cell": {"a": 6.856, "c": 20.711}, "sites": [["Mn", "6c", 0, 0, 0.1659], ["Si", "6c", 0, 0, 0.4446], ["Te", "18f", 0.0022, 0.3558, 0.414]], "relaxed_in": "r²SCAN+rVV10", "starting_structure": "a calculated one from the Alexandria database"}, "ground_state": {"method": "r²SCAN+rVV10", "program": "dft", "energy_above_hull_meV_per_atom": 0, "magnetic_order": "ferromagnetic"}, "notes_on_the_results": {"notes": ["With 2% less and more volume (steps of 0.02 in ln V), and the shape and atoms relaxed, in the same magnetic order, the pressure changes by +0.54 and −0.44 GPa, which is a bulk modulus of 24.5 GPa. Each 1% of volume changes a by 0.11% and c by 0.78%.", "The integral of the spin density's size, which is 0.97 μB per atom, changes by −0.39% when squeezed and by +0.39% when stretched, so d ln m/d ln V is 0.19. The net moment doesn't change.", "The remaining notes are on the crystal's structure and ground state.", "The Mn ions lie on a symmetry axis and, by a rough count from the net moment, may have their d level partly filled. Uniform strains that split it led to no clearly lower state, but no run started from a Jahn–Teller distortion that alternates from ion to ion. So r²SCAN+rVV10 could have missed a gap that needs such a distortion, or an order of the orbitals or charges."]}, "run_times": {"this_property": ["r²SCAN+rVV10 relaxation in a fixed cell, 5 runs (10 atoms, 400 k-points, spin-polarised): from 23 s (1 step) to 46 s (4 steps) on 16 vCPUs (AMD EPYC), summing to 2.8 min."]}}